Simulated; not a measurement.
{"formula": "La2Mg4CoPt", "space_group": "Amm2", "property": "magnetic moments under pressure", "method": {"name": "r²SCAN, from cells of slightly less and more volume with the shape and atoms relaxed, at 0 K", "program": "dft", "known_error": "In our tests of r²SCAN on three strongly magnetic metals, the net moment's fall with pressure was within 12% of the measured one in two of them, but three times too small in YFe₂, and in 29 crystals whose d ln m/d ln V was 1 or more, another meta-GGA found no magnetic order in half, and typically differed by a factor of two in the rest."}, "notes": ["The values leave out spin–orbit coupling.", "The remaining notes are on the crystal's structure and ground state.", "r²SCAN puts the magnetic metals Cr, Fe and Co too low in energy beside many of their compounds, so one that has been made can seem unstable, most of all where that element is among its competing phases.", "r²SCAN can give a metal moments that are too large, or that the real one lacks, and can choose the wrong order."], "structure": {"cell": {"a": 8.472, "b": 4.258, "c": 10.389}, "sites": [["La", "2a", 0, 0, 0], ["La", "2b", 0.5, 0, 0.1158], ["Mg", "4c", 0.1953, 0, 0.7133], ["Mg", "4c", 0.306, 0, 0.4], ["Co", "2a", 0, 0, 0.284], ["Pt", "2b", 0.5, 0, 0.8282]], "relaxed_in": "r²SCAN", "starting_structure": "a calculated one from the Open Quantum Materials Database"}, "values": {"log_moment_slope_with_log_volume": 1.06, "hydrostatic_bulk_modulus_GPa": 53.5}, "ground_state": {"method": "r²SCAN", "program": "dft", "energy_above_hull_meV_per_atom": 60, "magnetic_order": "ferromagnetic"}, "notes_on_the_results": {"notes": ["With 2% less and more volume (steps of 0.02 in ln V), and the shape and atoms relaxed, in the same magnetic order, the pressure changes by +1.11 and −1.03 GPa, which is a bulk modulus of 53.5 GPa. Each 1% of volume changes a by 0.38%, b by 0.29% and c by 0.32%.", "The integral of the spin density's size, which is 0.31 μB per atom, changes by −2.18% when squeezed and by +2.05% when stretched, so d ln m/d ln V is 1.06. The net moment changes by −0.023 and +0.018 μB per formula unit."]}, "run_times": {"this_property": ["r²SCAN relaxation in a fixed cell, 8 runs (8 atoms, 480 k-points, spin-polarised): from 20 s (1 step) to 76 s (3 steps) on 16 vCPUs, summing to 5.7 min."]}}